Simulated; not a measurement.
{"formula": "Sc2PBr2", "space_group": "P-3m1", "property": "optical response and colour of a metal", "method": {"name": "r²SCAN+rVV10", "program": "dft", "known_error": "In our tests on 21 metals, its reflectance near 633 nm missed the measured one by 4 percentage points in the median, but by 19 to 28 in copper, TiN and AuAl₂, and in an earlier test by 38 in VN."}, "notes": ["The spectrum is that of independent particles, without local fields or spin–orbit coupling. The free electrons' damping isn't calculated, but taken as 0.1 eV. The transitions between bands are smeared by 0.1 eV, and their lifetimes, which would smooth peaks and dips, are left out.", "A reflectance is a flat surface's at normal incidence, and the colour is that of its mirror reflection in daylight. They and ε are means over polarisations. The film is free-standing and has that mean ε, and the sunlight is AM1.5G. The sphere is far smaller than the wavelength, and a value for a range is a mean over photon energy. The dip is the lowest clear local minimum from 390 to 750 nm, and its place is only rough.", "Local fields would change ε most for light polarised perpendicular to its layers.", "The lowest plasmon is taken as the first energy at which ε₁ rises through zero with an ε₂ under 2, or under 5 if that zero is sharp. The strongest peak of energy loss can lie far higher."], "values": {"unscreened_plasma_energy_of_free_electrons_eV": 3.27, "least_unscreened_plasma_energy_over_polarisations_eV": 0.51, "polarisation_of_plasmon_and_onset": "across c", "lowest_plasmon_eV": 1.48, "interband_onset_eV": 1.77, "width_of_clear_window_above_plasmon_eV": 0.29, "reflectance_percent": {"450 nm": 19, "550 nm": 24, "633 nm": 22, "650 nm": 22}, "permittivity_at_633_nm": {"ε1": 6.4, "ε2": 5.1}, "dip_in_reflectance": {"wavelength_nm": 410, "reflectance_percent": 16}, "interband_ε2": {"0.5 eV": 0.01, "0.75 eV": 0.19, "1 eV": 0.22, "1.25 eV": 0.12, "1.5 eV": 0.13, "2 eV": 5.1, "3 eV": 2.3, "5 eV": 5.5}, "colour_CIELAB": {"L*": 57, "a*": -11, "b*": 8, "C*": 14}, "sunlight_absorbed_by_an_opaque_piece_percent": 64, "daylight_through_a_10_nm_film_percent": 59, "width_of_hyperbolic_range_eV": 1.13, "absorption_of_a_small_sphere_in_water_um2_per_um3": {"400 to 700 nm": 13, "700 to 1350 nm": 17}, "mean_interband_ε2_from_800_to_2500_nm": 0.15}, "structure": {"cell": {"a": 3.756, "c": 9.51}, "sites": [["Sc", "2d", "1/3", "2/3", 0.1495], ["P", "1a", 0, 0, 0], ["Br", "2d", "1/3", "2/3", 0.6695]], "relaxed_in": "r²SCAN+rVV10", "starting_structure": "a calculated one, made by putting other elements into a structure from the Materials Project or the Crystallography Open Database and relaxing it with the learned potential PET-OMat"}, "ground_state": {"method": "r²SCAN+rVV10", "program": "dft", "energy_above_hull_meV_per_atom": 0, "magnetic_order": "none"}, "notes_on_the_results": {"notes": ["The free electrons' plasma energy is 3.27 eV (4.0 across c and 0.5 along c). The plasmon is given for light polarised across c, where the crystal conducts best. With the transitions between bands, the lowest plasmon lies at 1.48 eV, where that polarisation's ε₁ rises through zero and ε₂, with the free electrons' part, is 0.58. By axis, the lowest plasmons are: 1.48 eV across c and 2.52 eV (a zero at 0.15 eV is too damped) along c.", "Up to 8 eV, the mean ε₂ of the transitions between bands has local peaks of 0.25 at 0.9 eV, 6.2 at 2.5 eV, 5.6 at 4.6 eV and 5.7 at 5.8 eV. For light polarised across c, the ε₂ of the transitions between bands first reaches 1 at 1.77 eV. It stays under 1 from the plasmon up to 1.77 eV, which is a clear window of 0.29 eV.", "At 633 nm, by axis, ε is 3.8 + 2.0i across c and 12 + 11i along c. Depending on the polarisation, it reflects 14% across c and 40% along c, a contrast of 26 points.", "Between 0.5 and 5 eV, a small sphere of it in water absorbs with its most prominent peak at 1.25 eV, where its cross-section for each volume is 92 μm² per μm³ and ε is −3.4 + 0.96i for the polarisation that absorbs most. The sphere's plasmon needs ε₁ near −3.5 and a small ε₂.", "From 0.3 eV, the lowest energy that is looked at, to 1.43 eV the crystal is hyperbolic: ε₁ is negative for one polarisation and positive for another, and in both larger in size than ε₂. The loss matters least at 0.74 eV, where ε is −22 + 4.1i across c and 8.3 + 0.08i along c. Its upper end is set by the negative ε₁, and just beyond it ε is −0.55 + 0.62i across c."]}, "run_times": {"this_property": ["r²SCAN+rVV10 single point with independent-particle optics (5 atoms, 576 k-points, 65 bands, k·p interpolation between the k-points): 55 s on 4 vCPUs (Intel Xeon)."]}}